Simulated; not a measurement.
{"formula": "CaSn", "space_group": "Cmcm", "property": "electron–phonon coupling and superconductivity", "method": {"name": "Harmonic phonons and their coupling to the electrons by linear response in PBEsol, with spin–orbit coupling, and then the isotropic Eliashberg equations, with an assumed μ* of 0.13, the conventional value (arXiv:cond-mat/9604124), which we take at the phonons' root mean square energy", "program": "dft", "known_error": "In our tests on 11 heavy superconductors it gave 0.4 to 3.4 times the measured transition temperatures, and typically 0.8 times."}, "notes": ["The mesh of phonons stands for a supercell 11 Å wide. The electrons' smearing of 0.4 eV, with which the phonons were calculated, can hide a weak charge-density wave. For the sums over the Fermi surface, the phonons and their coupling were interpolated onto a much denser mesh.", "A transition temperature of zero means that none was found down to 0.1 K.", "Our own script gets the gap at 0 K, which is Δ and not 2Δ, from the isotropic transition by Mitrović's fit, the coherence length from that gap, and the penetration depth from λ and the plasma energy, as means over directions for a crystal without defects.", "It's in PBEsol since the DFT code's linear response in r²SCAN doesn't take spin–orbit coupling."], "caution": "Some of these results are doubtful; see the notes after them.", "values": {"electron_phonon_coupling_lambda": 0.4, "lambda_by_the_element_that_moves": {"Ca": 0.15, "Sn": 0.25}, "three_lowest_branches_share_of_lambda_percent": 40, "most_strongly_coupled_share_of_the_zone_that_gives_half_of_lambda_percent": 32, "superconducting_temperature_K": 0.21, "superconducting_temperature_at_other_mu_star_K": {"0.10": 0.49, "0.16": 0}, "superconducting_temperature_anisotropic_K": 0.23, "superconducting_temperature_by_mcmillans_formula_K": 0.25, "superconducting_temperature_by_allen_and_dynes_formula_K": 0.25, "superconducting_gap_meV": 0.032, "london_penetration_depth_nm": 76, "coherence_length_nm": 2000, "sommerfeld_coefficient_with_phonon_enhancement_mJ_per_K2_per_mol_of_formula_units": 3.8, "states_of_both_spins_at_fermi_level_per_eV_per_atom": 0.58, "plasma_energy_eV": 3.1, "root_mean_square_fermi_speed_1e6_m_per_s": 0.43, "coupling_weighted_logarithmic_mean_phonon_energy_meV": 11, "coupling_weighted_root_mean_square_phonon_energy_meV": 14, "lambda_times_mean_square_phonon_energy_meV2": 79, "phonon_energy_below_which_half_of_lambda_lies_meV": 9.9, "highest_phonon_energy_meV": 23}, "structure": {"cell": {"a": 4.818, "b": 11.522, "c": 4.37}, "sites": [["Ca", "4c", 0, 0.1335, 0.25], ["Sn", "4c", 0, 0.4155, 0.25]], "relaxed_in": "r²SCAN", "starting_structure": "a calculated one from the Materials Project"}, "ground_state": {"method": "r²SCAN", "program": "dft", "energy_above_hull_meV_per_atom": 0, "magnetic_order": "none"}, "notes_on_the_results": {"notes": ["The values aren't for the structure given, but for the one to which it relaxes again in PBEsol without spin–orbit coupling, where its volume is 3.3% smaller.", "The density of states is averaged over much less than 0.1 eV, and a mean over that range differs from it.", "The anisotropic transition temperature is from equations that let the gap vary over the Fermi surface, and follow the density of states away from the Fermi level. At a quarter of that temperature, the middle 90% of the states at the Fermi level have gaps of 0.024 to 0.041 meV, a spread of 50% of their mean. With a transition under 1 K, that spread is unsure, and isn't among the values.", "With an eighth of the points on the mesh for the Fermi surface, λ comes out 12% lower, and the transition 0.2 K lower. The density of states on the mesh for the Fermi surface is 6% above the converged one, so λ is probably about as much too high. The figure that is given for the states at the Fermi level is the converged one, and not the mesh's. The phonons' own mesh wasn't refined. The phonons were calculated directly at none of the wavevectors that would double the primitive cell, so an instability there could be missed."]}, "run_times": {"this_property": ["PBEsol single point (4 atoms, 80 k-points): 7 s on 4 vCPUs (AMD EPYC).", "PBEsol relaxation (4 atoms, 336 k-points, 6 steps): 15 s on 4 vCPUs (AMD EPYC).", "PBEsol relaxation (4 atoms, 1,760 k-points, 5 steps): 16 s on 16 vCPUs (AMD EPYC).", "PBEsol+SOC DFPT electron–phonon coupling with its ground state, Boltzmann resistivity and Eliashberg equations (4 atoms, 405 k-points, 15-point q-mesh, 7,680-point fine k- and q-mesh): 46 min on 60 vCPUs (AMD EPYC).", "Together these used 46 vCPU-hours."]}}